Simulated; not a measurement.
{"formula": "C16H12Cd3N2O16", "space_group": "P-1", "property": "orbital make-up of the electronic states", "method": {"name": "r²SCAN+rVV10, with Löwdin's projections of the states", "program": "our DFT code", "known_error": "In our tests on 61 crystals, our DFT code and VASP agreed within 0.05 eV on a centre and 1 point on a share nine times in ten, but another choice of orbitals often changes a share by 10 to 60% of itself, and typically moves a centre by 0.1 eV, or by 0.3 for an early metal's d and 0.7 for a metal's p."}, "notes": ["Our DFT code projects the states on free atoms' orbitals, made orthogonal by Löwdin's method, and our own script averages over energy, so counts and shares are approximate.", "A shell's centre is the mean energy of the middle 80% of its filled states, over all its element's atoms, and its marks are the means around their 10% and 90% points. Its count includes its share of the bonds, so a formally empty shell has one too.", "In our tests against measurement (in arXiv:1505.05245 and arXiv:2007.11150), r²SCAN put the d states of Zn and Cd 1.6 to 3.2 eV too high.", "Energies are from the valence-band top, and states are counted down to −12 eV, or −17 for Cd 4d. A shell may have gaps between its marks, so its centre is a mean and needn't be a level. Weight in a distant band can pull a mark far out, and the centre too.", "The shares of the highest filled and the lowest empty state are means over any states that are degenerate with them. Those within 0.3 eV can differ, since a flatter band nearby can outweigh that state.", "The rest of the states lies in shells that aren't named, such as most elements' outer s, or in no orbital, as between the atoms. Most metals' empty p shells aren't projected on, so their neighbours' counts and shares take in part of that weight.", "The remaining notes are on the crystal's structure and ground state.", "The gap in r²SCAN+rVV10 is typically 20 to 30% too narrow, by our tests."], "caution": "Some of these results are doubtful; see the notes after them.", "structure": {"cell": {"a": 6.479, "b": 8.337, "c": 9.962, "alpha": 109.06, "beta": 98.72, "gamma": 98.85}, "sites": [["N", "2i", 0.3089, 0.1359, 0.5488], ["H", "2i", 0.0382, 0.3517, 0.1115], ["H", "2i", 0.1256, 0.7819, 0.6235], ["H", "2i", 0.2086, 0.7204, 0.9355], ["H", "2i", 0.2081, 0.8275, 0.2161], ["H", "2i", 0.4618, 0.2405, 0.1229], ["H", "2i", 0.5265, 0.6584, 0.984], ["Cd", "1a", 0, 0, 0], ["Cd", "2i", 0.428, 0.4363, 0.6734], ["C", "2i", 0.0845, 0.5884, 0.3354], ["C", "2i", 0.1583, 0.7814, 0.4109], ["C", "2i", 0.1711, 0.8588, 0.5591], ["C", "2i", 0.2178, 0.8844, 0.3321], ["C", "2i", 0.2508, 0.037, 0.6243], ["C", "2i", 0.2765, 0.1287, 0.7857], ["C", "2i", 0.2892, 0.0626, 0.4056], ["C", "2i", 0.3554, 0.1822, 0.3275], ["O", "2i", 0.0737, 0.7383, 0.9666], ["O", "2i", 0.0859, 0.4873, 0.6478], ["O", "2i", 0.2041, 0.515, 0.2565], ["O", "2i", 0.224, 0.0345, 0.8557], ["O", "2i", 0.3087, 0.1199, 0.1906], ["O", "2i", 0.3508, 0.2905, 0.8369], ["O", "2i", 0.4482, 0.6629, 0.8927], ["O", "2i", 0.4584, 0.3336, 0.4052]], "relaxed_in": "r²SCAN+rVV10", "starting_structure": "a measured one from the Crystallography Open Database"}, "values": {"filled_shells": {"N 2p": {"electrons_per_atom": 3.6, "centre_eV": -4.17, "lower_mark_eV": -9.1, "upper_mark_eV": -0.9}, "H 1s": {"electrons_per_atom": 0.5, "centre_eV": -6.08, "lower_mark_eV": -8.6, "upper_mark_eV": -3.3}, "Cd 4d": {"electrons_per_atom": 10.0, "centre_eV": -5.79, "lower_mark_eV": -6.9, "upper_mark_eV": -3.9}, "C 2p": {"electrons_per_atom": 2.4, "centre_eV": -5.26, "lower_mark_eV": -10.4, "upper_mark_eV": -1.0}, "O 2p": {"electrons_per_atom": 4.8, "centre_eV": -3.05, "lower_mark_eV": -7.1, "upper_mark_eV": -0.4}}, "shares_within_0.3_eV_of_the_valence_band_top_percent": {"O 2p": 77, "C 2p": 10, "N 2p": 5, "Cd 4d": 4, "the rest": 4}, "shares_within_0.3_eV_of_the_conduction_band_bottom_percent": {"C 2p": 52, "N 2p": 27, "O 2p": 17, "the rest": 4}, "shares_of_the_highest_filled_state_percent": {"O 2p": 77, "C 2p": 10, "N 2p": 5, "Cd 4d": 4, "the rest": 3}, "shares_of_the_lowest_empty_state_percent": {"C 2p": 51, "N 2p": 27, "O 2p": 17, "the rest": 5}}, "ground_state": {"method": "r²SCAN+rVV10", "program": "our DFT code", "energy_above_hull_meV_per_atom": 140, "magnetic_order": "none"}, "notes_on_the_results": {"notes": ["What a shell has below the lowest energy that is counted, as in the 2s bands of N, O and F, is left out, so its count can be short. That limit may run through a band here, so the marks and centres of C 2p may depend on it."]}, "run_times": {"this_property": ["Our DFT code, r²SCAN+rVV10 single point with density of states (49 atoms, 48 k-points, 432-point k-mesh for the density of states): 2.2 min on 16 vCPUs (AMD EPYC)."]}}